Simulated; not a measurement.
{"formula": "Pd2Au5In4", "space_group": "P2/m", "property": "relaxed structure and formation energy", "method": {"name": "r²SCAN", "program": "dft", "known_error": "On alloys and other crystals with few anions or none in our tests, it missed measured formation enthalpies by 0.05 eV per atom and volumes by 1.5% on average. Its competing phases and elements may have used any of our builds. Put on one zero, their energies agreed within 0.13 meV per atom in nine of ten, but about one magnetic run in fifty ended in another state."}, "notes": ["A learned potential took the relaxation's first steps, and DFT finished it. No distortion of lower symmetry was looked for, except any that an order of spins or orbitals brings, so the crystal may be unstable against one.", "The values with spin–orbit coupling rest on a further run, with no atom moved. All the others leave it out.", "The hull is built from a list of measured and predicted phases of these elements, in the same method. Most of those were relaxed by a learned potential and then loosely by DFT, which in a few left the potential's cell as it was.", "In our tests the cohesive energies of 22 transition metals missed by 0.4 eV per atom on average, and a compound carries its elements' errors in proportion.", "The states at the Fermi level are averaged over about 0.1 eV.", "A label such as Au1 counts that element's sites, in the structure's order.", "The formation energy is relative to fcc Pd (ferromagnetic in r²SCAN, unlike the real metal; the moments lower that metal by about 10 meV per Pd atom), fcc Au and tetragonal In.", "Our list of phases has no other structure of this formula, so none was compared."], "values": {"formation_energy_eV_per_atom": -0.268, "energy_above_hull_meV_per_atom": 59, "cohesive_energy_eV_per_atom": 3.44, "band_gap_eV": 0.0, "states_at_fermi_level_per_eV_per_atom": 0.22, "unenhanced_sommerfeld_coefficient_mJ_per_K2_per_mol_of_atoms": 0.51, "density_g_per_cm3": 13.35, "volume_Å3_per_atom": 18.74, "magnetic_order": "none", "formation_energy_with_spin_orbit_eV_per_atom": -0.264, "band_gap_with_spin_orbit_eV": 0.0, "states_at_fermi_level_with_spin_orbit_per_eV_per_atom": 0.22, "dimensions_of_bonding": 3, "is_polar": false, "nearest_neighbours_Å": {"Pd–In": 2.72, "Au–Au": 2.75, "Pd–Au": 2.78}, "neighbours": {"Pd": "6 In (2 at 2.72, 2 at 2.80 and 2 at 2.84 Å), 2 Au at 2.78 and 2.82 Å and 3 Pd (1 at 2.84 and 2 at 3.06 Å)", "Au1": "6 Au (2 at 2.75, 2 at 3.02 and 2 at 3.06 Å) and 4 In at 2.90 Å", "Au2": "1 Pd at 2.82 Å, 6 In (2 at 2.85, 2 at 3.13 and 2 at 3.18 Å) and 5 Au at 3.02 to 3.23 Å", "Au3": "4 Au (1 at 2.75, 1 at 3.04 and 2 at 3.06 Å), 1 Pd at 2.78 Å and 6 In (2 at 2.92, 2 at 3.04 and 2 at 3.14 Å)", "In1": "4 Pd (2 at 2.80 and 2 at 2.84 Å), 6 Au (2 at 2.85, 2 at 3.04 and 2 at 3.13 Å) and 2 In at 3.06 Å", "In2": "2 Pd at 2.72 Å, 8 Au at 2.90 to 3.18 Å and 2 In at 3.06 Å"}, "lowest_mixture_of_other_formulas": [{"formula": "AuIn", "space_group": "Cmcm", "share_of_atoms": 0.5, "formation_energy_eV_per_atom": -0.28, "structure_is_from": "our own calculations"}, {"formula": "Pd2AuIn", "space_group": "P4/mmm", "share_of_atoms": 0.273, "formation_energy_eV_per_atom": -0.478, "structure_is_from": "OQMD"}, {"formula": "PdAu3In", "space_group": "Cmcm", "share_of_atoms": 0.227, "formation_energy_eV_per_atom": -0.251, "structure_is_from": "Alexandria"}], "energy_above_that_mixture_meV_per_atom": 59}, "structure": {"cell": {"a": 7.328, "b": 3.061, "c": 9.198, "beta": 92.61}, "sites": [["Pd", "2m", 0.4199, 0, 0.3563], ["Au", "1a", 0, 0, 0], ["Au", "2m", 0.0351, 0, 0.3281], ["Au", "2m", 0.3206, 0, 0.8554], ["In", "2n", 0.2618, 0.5, 0.5722], ["In", "2n", 0.3056, 0.5, 0.1246]], "relaxed_in": "r²SCAN", "before_relaxation": {"source": "a calculated one from the Alexandria database", "space_group": "P2/m", "cell": {"a": 7.225, "b": 3.301, "c": 9.106, "beta": 96.29}, "sites": [["Pd", "2m", 0.4193, 0, 0.352], ["Au", "1a", 0, 0, 0], ["Au", "2m", 0.0267, 0, 0.3316], ["Au", "2m", 0.3231, 0, 0.855], ["In", "2n", 0.2655, 0.5, 0.5629], ["In", "2n", 0.3078, 0.5, 0.1194]]}}, "notes_on_the_results": {"notes": ["No lower state came from starting with parallel spins."]}, "run_times": {"relaxation_and_ground_state": ["The learned potential PET-MAD, first guess at the structure, which DFT may not use (11 atoms): 8 s on 4 vCPUs (Intel Xeon).", "r²SCAN single point, 2 runs (11 atoms): 18 s (144 k-points, light settings) and 19 s (48 k-points, spin-polarised) on 4 vCPUs (Intel Xeon).", "r²SCAN single point, 3 runs (11 atoms): from 8 s (144 k-points, spin-polarised, light settings) to 17 s (440 k-points) on 16 vCPUs (Intel Xeon), summing to 33 s.", "r²SCAN relaxation, 3 runs (11 atoms): from 23 s (192 k-points, 12 steps) to 29 s (440 k-points, 7 steps) on 16 vCPUs (Intel Xeon), summing to 76 s.", "r²SCAN single point with band energies (11 atoms, 216 k-points, bands at 312 k-points): 22 s on 16 vCPUs (Intel Xeon).", "r²SCAN single point with density of states (11 atoms, 108 k-points, 864-point k-mesh for the density of states): 19 s on 16 vCPUs (Intel Xeon).", "r²SCAN+SOC single point with density of states (11 atoms, 108 k-points, 864-point k-mesh for the density of states): 1.8 min on 16 vCPUs (Intel Xeon).", "Together these used 71 vCPU-minutes."]}}